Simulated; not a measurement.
{"formula": "C2H2KN5O2", "space_group": "P2_1/c", "property": "band gap", "method": {"name": "HSE06, without phonons or spin–orbit coupling, but for the values that name the coupling", "program": "dft"}, "notes": ["Coordinates of k are in the reciprocal axes of the conventional cell."], "structure": {"cell": {"a": 7.431, "b": 4.899, "c": 16.551, "beta": 108.48}, "sites": [["K", "4e", 0.2436, 0.0874, 0.2487], ["C", "4e", 0.2247, 0.0479, 0.5439], ["C", "4e", 0.394, 0.6808, 0.5777], ["O", "4e", 0.0504, 0.5291, 0.4153], ["O", "4e", 0.1578, 0.5961, 0.3084], ["N", "4e", 0.164, 0.6407, 0.3844], ["N", "4e", 0.2704, 0.0183, 0.6267], ["N", "4e", 0.2996, 0.6864, 0.9266], ["N", "4e", 0.2991, 0.6602, 0.0104], ["N", "4e", 0.3782, 0.7163, 0.1482], ["H", "4e", 0.1418, 0.2114, 0.5062], ["H", "4e", 0.4697, 0.4966, 0.5724]], "relaxed_in": "r²SCAN+rVV10", "starting_structure": "a measured one from the Crystallography Open Database"}, "values": {"band_gap_eV": 5.4, "gap_type": "direct", "valence_top_at": "zone-boundary point k = (0, 0.5, 0)", "conduction_bottom_at": "zone-boundary point k = (0, 0.5, 0)", "least_direct_gap_eV": 5.4, "band_gap_with_spin_orbit_eV": 5.4}, "ground_state": {"method": "r²SCAN+rVV10", "program": "dft", "energy_above_hull_meV_per_atom": 560, "band_gap_eV": 4.25, "magnetic_order": "none"}, "notes_on_the_results": {"notes": ["The valence bands are as high at the zone-boundary point k = (0.5, 0.5, −0.5), to within 0.01 eV.", "Spin–orbit coupling doesn't change the gap in r²SCAN on this structure, and so is taken not to change HSE06's.", "The remaining notes are on the crystal's structure and ground state.", "Its volume ends 6% smaller and its cell's a ends 7% shorter than in the measured structure from which it began."], "on_the_method": {"known_error": "In our tests on crystals other than halides to which it gave 4 to 6 eV, HSE06 missed 14 measured band gaps by 0.4 eV on average, nearly always too narrow, and 28 edges of absorption by as much, either way."}}, "run_times": {"this_property": ["HSE06 single point with band energies (48 atoms, 12 k-points, bands at 7 k-points): 52 s on 16 vCPUs (AMD EPYC).", "r²SCAN single point, 2 runs (48 atoms): 10 s (18 k-points) and 15 s (70 k-points) on 16 vCPUs (AMD EPYC).", "r²SCAN single point with band energies, 2 runs (48 atoms, 18 k-points): 18 s (bands at 48 k-points) and 27 s (bands at 53 k-points) on 16 vCPUs (AMD EPYC).", "r²SCAN+SOC single point with band energies (48 atoms, 18 k-points, with a search for the band edges over many further k-points): 38 s on 16 vCPUs (AMD EPYC).", "Together these used 43 vCPU-minutes.", "Of these, the runs added for a study of the band edges with spin–orbit coupling (methods run: r²SCAN, r²SCAN+SOC) used 29 vCPU-minutes.", "A calculation may also rest on runs that weren't added for it."]}}